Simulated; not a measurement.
{"formula": "Ba5Hf4S13", "space_group": "I4/mmm", "property": "surface energy and band edges", "of": {"face": "(1 0 1)", "terminations": ["S, with Ba at 0.27 Å, S at 0.54 Å, Ba at 0.80 Å, S at 1.07 Å, Ba at 1.31 Å, S at 1.65 Å and HfS at 1.92 Å beneath it as cut", "Ba, with S at 0.28 Å, Ba at 0.51 Å and S at 0.85 Å beneath it as cut"]}, "method": {"name": "r²SCAN+rVV10 on a slab", "program": "dft"}, "notes": ["The cut breaks 17.6 Ba–S (3.30 to 3.55 Å) and 3.5 Hf–S (2.48 to 2.49 Å) bonds per nm², for the two new faces together.", "The slab's two sides differ, so its energy and stress are their means, and any pair of numbers is in the order of the terminations.", "The slab is bare and stoichiometric. A learned potential (PET-OMat) chose its cut.", "The values leave out spin–orbit coupling."], "caution": "Some of these results are doubtful; see the notes after them.", "structure": {"cell": {"a": 4.965, "c": 45.407}, "sites": [["Ba", "2a", 0, 0, 0], ["Ba", "4e", 0, 0, 0.1072], ["Ba", "4e", 0, 0, 0.211], ["Hf", "4e", 0, 0, 0.3339], ["Hf", "4e", 0, 0, 0.4449], ["S", "2b", 0, 0, 0.5], ["S", "4e", 0, 0, 0.2792], ["S", "4e", 0, 0, 0.3903], ["S", "8g", 0, 0.5, 0.0546], ["S", "8g", 0, 0.5, 0.1632]], "relaxed_in": "r²SCAN+rVV10", "starting_structure": "a calculated one from the Materials Project", "slab": {"atoms": 110, "thickness_A": 24.7, "surface_cell": {"a": 4.97, "b": 22.97, "gamma": 96.2}}}, "values": {"mean_surface_energy_J_per_m2": null, "ionisation_energy_eV": null, "electron_affinity_eV": null}, "ground_state": {"method": "r²SCAN+rVV10", "program": "dft", "energy_above_hull_meV_per_atom": 14, "magnetic_order": "none"}, "notes_on_the_results": {"notes": ["As cut, the slab has an electric field inside, from a polar cut or from charge that passes between its sides, and it wasn't relaxed. Another termination of this face needn't have one. Such a field tilts a slab's levels, and makes its energy depend on its thickness. So its figures are unreliable, and none is given as a value.", "The remaining notes are on the crystal's structure and ground state.", "At its size, the gap in r²SCAN+rVV10 is typically 20 to 40% too narrow, by our tests, and can be under half the real one."], "on_the_method": {"known_error": "None applies, since it gives no value."}}, "run_times": {"this_property": ["The learned potential PET-OMat, first guess at the structure, which DFT may not use (22 atoms): 10 s on 4 vCPUs (Intel Xeon).", "The learned potential PET-OMat, screening and relaxations of candidate slabs, 5 runs: from 69 s (at most 128 atoms, 1 face) to 6.0 min (at most 200 atoms, 1 face) on 16 vCPUs, summing to 15 min.", "r²SCAN+rVV10 relaxation in a fixed cell (22 atoms, 25 k-points, cell with vacuum, 5 steps): 22 s on 4 vCPUs (AMD EPYC 9R45).", "r²SCAN+rVV10 single point (22 atoms, 36 k-points, cell with vacuum): 29 s on 4 vCPUs (Intel Xeon 6975P-C).", "r²SCAN+rVV10 single point (22 atoms, 72 k-points): 12 s on 16 vCPUs (AMD EPYC).", "r²SCAN+rVV10 relaxation in a fixed cell, 6 runs (cell with vacuum): from 24 s (44 atoms, 25 k-points, 2 steps) to 8.9 min (176 atoms, 8 k-points, 7 steps) on 16 vCPUs (AMD EPYC), summing to 22 min.", "r²SCAN+rVV10 single point, 15 runs: from 18 s (22 atoms, 84 k-points) to 14 min (110 atoms, 33 k-points, cell with vacuum) on 16 vCPUs (AMD EPYC), summing to 64 min.", "r²SCAN+rVV10 single point (22 atoms, 16 k-points, cell with vacuum): 17 s on 4 vCPUs (AMD EPYC).", "r²SCAN+rVV10 single point with band energies, 2 runs (cell with vacuum): 54 s (44 atoms, 36 k-points, bands at 17 k-points) and 12 min (176 atoms, 6 k-points, bands at 13 k-points) on 16 vCPUs (AMD EPYC).", "r²SCAN+rVV10 single point with band energies (22 atoms, 49 k-points, bands at 1 k-point): 20 s on 4 vCPUs (AMD EPYC).", "HSE06 single point with band energies (22 atoms, 49 k-points, bands at 1 k-point): 65 s on 32 vCPUs (AMD EPYC).", "HSE06 single point (22 atoms, 16 k-points, cell with vacuum): 47 s on 16 vCPUs (AMD EPYC).", "HSE06 single point, out of memory, 2 runs (110 atoms, cell with vacuum): 19 s (4 k-points) and 72 s (5 k-points) on 16 vCPUs (AMD EPYC).", "Together these used 32 vCPU-hours.", "These runs were for 5 cuts of its faces together."]}}